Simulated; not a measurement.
{"formula": "Ca2SeS", "space_group": "R-3m", "property": "Seebeck coefficient against doping and temperature", "of": {"carriers": "electrons"}, "method": {"name": "Boltzmann equation at a constant relaxation time, on HSE06's bands with spin–orbit coupling, as our own script fitted them to its levels and r²SCAN's", "program": "The DFT code and BoltzTraP2 26.3.1", "known_error": "In our only tests with gaps over 1 eV in r²SCAN, on three oxides and TiCoSb, whose gaps reach 2.2 eV, it fell short of all 14 measured coefficients, typically by a third."}, "notes": ["BoltzTraP2 interpolated the bands from 226 k-points that symmetry leaves distinct, and misses further points near the edges by about 1 meV.", "Each mass is that of one parabolic band with as many electrons and the same conductivity or Seebeck coefficient.", "The values without an axis are for grains of all orientations side by side.", "While one sign of carrier conducts, the coefficient depends on how the relaxation time changes with energy, and not on its length. The second set of values has scattering in proportion to the density of states, which in doped crystals missed measurements by more, nearly always falling short, and sometimes had the wrong sign.", "The highest power factor is sought among the dopings of 10¹⁷ to 10²¹ per cm³ that give the coefficient the carriers' own sign, and leave the Fermi level within 0.5 eV of the gap.", "Doping only moves the Fermi level in the static crystal's bands, which is crude at 10²¹ per cm³. Phonon drag and polarons are left out, and whether the crystal can be so doped or so heated isn't calculated.", "The remaining notes are on the crystal's structure and ground state.", "The gap in r²SCAN is typically 20 to 30% too narrow, by our tests."], "structure": {"cell": {"a": 4.11, "c": 20.158}, "sites": [["Ca", "6c", 0, 0, 0.2471], ["Se", "3a", 0, 0, 0], ["S", "3b", 0, 0, 0.5]], "relaxed_in": "r²SCAN", "starting_structure": "a calculated one from the Alexandria database"}, "values": {"net_doping_per_cm3": [1e+18, 1e+19, 1e+20, 1e+21], "seebeck_coefficient_microvolt_per_K": {"300 K": [-492, -297, -122, -31], "600 K": [-582, -385, -196, -61], "900 K": [-636, -438, -245, -88]}, "seebeck_coefficient_with_scattering_by_density_of_states_microvolt_per_K": {"300 K": [-444, -251, -89, -18], "600 K": [-535, -338, -155, -38], "900 K": [-588, -390, -200, -58]}, "seebeck_coefficient_by_axis_microvolt_per_K": {"a": {"300 K": [-492, -297, -122, -31], "600 K": [-582, -385, -196, -61], "900 K": [-636, -438, -245, -88]}, "c": {"300 K": [-493, -297, -122, -31], "600 K": [-582, -385, -196, -60], "900 K": [-635, -438, -244, -88]}}, "conductivity_over_relaxation_time_1e18_per_ohm_m_s": {"300 K": [0.071, 0.71, 7.0, 64], "600 K": [0.069, 0.69, 6.8, 64], "900 K": [0.068, 0.68, 6.7, 63]}, "conductivity_over_relaxation_time_by_axis_1e18_per_ohm_m_s": {"a": {"300 K": [0.071, 0.71, 7.0, 65], "600 K": [0.069, 0.69, 6.9, 64], "900 K": [0.068, 0.68, 6.7, 64]}, "c": {"300 K": [0.07, 0.7, 6.9, 63], "600 K": [0.069, 0.69, 6.8, 63], "900 K": [0.067, 0.67, 6.7, 63]}}, "fermi_level_above_the_conduction_band_bottom_eV": {"300 K": [-0.08, -0.02, 0.07, 0.35], "600 K": [-0.22, -0.1, 0.04, 0.34], "900 K": [-0.38, -0.2, 0.0, 0.33]}, "conductivity_mass_in_electron_masses": {"300 K": [0.4, 0.4, 0.4, 0.44], "600 K": [0.41, 0.41, 0.41, 0.44], "900 K": [0.42, 0.42, 0.42, 0.44]}, "seebeck_mass_in_electron_masses": {"300 K": [0.99, 0.99, 0.99, 1.0], "600 K": [1.0, 1.0, 1.0, 1.0], "900 K": [1.0, 1.0, 1.0, 1.0]}, "highest_power_factor_over_relaxation_time_1e10_W_per_m_K2_s": {"300 K": 10, "600 K": 29, "900 K": 53}, "doping_at_that_power_factor_per_cm3": {"300 K": 8e+19, "600 K": 2e+20, "900 K": 4e+20}, "seebeck_coefficient_at_that_power_factor_microvolt_per_K": {"300 K": -134, "600 K": -133, "900 K": -134}, "gap_of_these_bands_eV": 2.97}, "ground_state": {"method": "r²SCAN", "program": "dft", "energy_above_hull_meV_per_atom": 7, "magnetic_order": "none"}, "notes_on_the_results": {"notes": ["The bands are r²SCAN's, corrected by a fit to HSE06's own levels at 58 k-points. Near the edges the fit misses a point that is left out of it by about 1 meV, on average.", "The bands have a gap of 2.97 eV, against a gap of 2.45 eV in r²SCAN with spin–orbit coupling.", "Within 0.3 eV of their bottom, the conduction bands have minima at the zone-boundary point k = (0, 0.5, 1) (3 valleys). Here k is in the reciprocal axes of the conventional cell. Valleys with a barrier of under 15 meV between them count as one."]}, "run_times": {"this_property": ["r²SCAN+SOC single point with band energies, 4 runs (4 atoms, 108 k-points): from 9 s (bands at 10 k-points) to 35 s (bands at 83 k-points) on 4 vCPUs (Intel Xeon), summing to 87 s.", "r²SCAN+SOC single point with band energies (4 atoms, 108 k-points, bands at 104 k-points): 5 s on 16 vCPUs (AMD EPYC).", "Gaussian-process model of a hybrid's correction to the bands, 3 runs: 1 to 2 s each on 4 vCPUs (AMD EPYC), summing to 5 s.", "HSE06+SOC single point with band energies, 2 runs (4 atoms, 64 k-points, light settings): 42 s (bands at 28 k-points) and 50 s (bands at 20 k-points) on 16 vCPUs (Intel Xeon).", "BoltzTraP2, band interpolation and Boltzmann transport (4 atoms, 4 bands, 226 irreducible k-points): 6 s on 4 vCPUs (AMD EPYC).", "BoltzTraP2, band interpolation and search for valleys (4 atoms, 4 bands, 226 irreducible k-points): 5 s on 4 vCPUs (AMD EPYC).", "Together these used 33 vCPU-minutes."]}}